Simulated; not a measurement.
{"property": "hyperfine couplings of a paramagnetic defect, as ESR and ENDOR would see them", "host": "bixbyite Y₂O₃", "formula": "Y2O3", "defect": "N on a site of O next to a vacancy of O", "symbol": "N_O–v_O", "charge": 2, "spin_S": "1/2", "method": "Every coupling is calculated by DFT, and not measured, in the plane-wave PAW program VASP 6.6.1 (a patched build), with the tensors as in Szász, Hornos, Marsman and Gali (Phys. Rev. B 88, 075202). Each is under its method's name: the screened hybrid HSE06; DD-PBE0, an unscreened hybrid with a share of 1/ε∞ = 0.267 of exact exchange (with ε∞ from r²SCAN in our DFT code); the meta-GGA r²SCAN; or the GGA PBEsol. With less exact exchange a trapped carrier tends to spread further. The cell has 160 sites, on r²SCAN's lattice from our DFT code, with the Γ point alone, a cutoff of 400 eV and the PAW files N, O and Y_sv. The starting structure and the spin came from an earlier search over sites, shapes and spins, in r²SCAN and HSE06 in our DFT code. HSE06 relaxed it at that spin, aiming at forces under 0.05 eV/Å. Each method was then made self-consistent at that one structure and spin, from HSE06's orbitals. The contact term includes VASP's perturbative term for the core's polarisation at N and O, which VASP finds with a GGA's potential in every method. It leaves out the frozen core's polarisation at Y. The calculation is scalar-relativistic, with no spin–orbit coupling, and so has no g shift and no orbital term. It has no vibrations either. Nuclear spins, moments and abundances are from EasySpin's table, after Stone (IAEA INDC(NDS)-0658 and 0650).", "lab_check": "For nuclei other than transition-metal guests' own, the method passed its check against 73 measured couplings of 45 centres: HSE06's median error in a coupling's size was 7%, with 65 within 30%. DD-PBE0's was 7%, r²SCAN's 10% and PBEsol's 19%. HSE06's median error in 16 measured quadrupole couplings' sizes was 8%, and 58 of 71 centres had the point group of their source's model. Signs weren't checked, and many of the measured values were read from abstracts or from others' tables. Another 8 measured centres have no finished calculation.", "known_error": "In tests in HSE06 on a few centres, the largest coupling of the atom with the most spin changed by up to 7% in a cell twice as large (5 centres, in SiC, AlN, Si₃N₄ and HfO₂), by up to 3% with a higher cutoff and finer grids (9 centres), and by under 1% when relaxed further (10). In the first two of those tests, weaker couplings changed by up to 11% and 6%. All of those were at the Γ point. For five more centres in smaller cells of InGaZnO₄, In₂O₃ and ZnO, three of them at a mean-value point, the higher cutoff and finer grids changed none by over 4%. In narrower gaps the spin reaches further, and the errors are larger: for Se⁺ in Si, in PBEsol, 512 sites on a mesh changed the nearest Si's coupling by about 20%, and a weaker one by over a factor of two. Each PAW file was tested on a few small radicals or free ions, against all-electron X2C in PySCF in the same functional, with the coupling's operator by our own code. Each isotope below has VASP's error in a for the worst test with s-like spin, and for the worst with pure p or d spin, whose a comes from polarisation alone, where there was such a test. Those errors are percentages of the all-electron HSE06 value, and a positive one lies on the side away from zero. With p or d spin, much of r²SCAN's and PBEsol's difference from HSE06 in a is this error in the core's treatment, so b and the atoms' spins compare the functionals more fairly. The field gradients weren't tested in that way. Quadrupole couplings of B, Zn, Ga, Ge and In may be somewhat off. Searching 61 defects again, with three times the random moves, found a lower state at 7 of their 183 stable charges (4%).", "definitions": "Couplings are for H = S·A·I, with the state's whole spin S, and include the sign of the isotope's magnetic moment. The isotropic part a is the contact term. The axial part b is half of the dipolar principal value of largest size, so an axial tensor has a + 2b along its axis and a − b across it. At g = 2, 28.0 MHz splits a line by 1 mT. Vzz is the electric field gradient's principal value of largest size, and η is |Vxx − Vyy|/|Vzz|. In the methods other than HSE06, b and Vzz are from the principal values whose axes lie nearest to HSE06's. An atom's spin is the net spin, in electrons, of all the space that is nearer to it than to any other atom, so a vacancy's is shared among its neighbours. The parts by angular momentum are those within its PAW sphere, which misses much of a diffuse orbital and can take in some of a neighbour's. Places are in Å from the defect's middle. They and the axes are in the Cartesian frame of the primitive cell below. A small v is a vacancy.", "structure_in_HSE06": {"in_words": "One N lies 0.52 Å from a 4-fold site of O, with 4 Y at 2.21 to 2.89 Å. A 4-fold site of O is empty, 2.63 Å from the N.", "atoms_as_element_x_y_z_spin": ["N 0.89 0.96 0.07 0.87", "Y 0.19 0.24 -1.90 0.03", "Y 2.85 0.47 1.35 0.00", "Y 0.11 2.87 1.33 0.00", "Y 0.26 -2.59 1.43 0.00", "Y -2.68 -0.05 1.47 0.00", "Y -2.27 -2.60 -1.42 0.00", "O -1.36 -1.08 -2.76 0.01", "O -1.24 -1.38 2.61 0.00", "O -3.60 -1.35 -0.14 0.00", "O -1.32 -3.72 0.25 0.00", "Y 2.49 2.89 -1.36 0.01", "O 1.52 1.77 2.78 0.03", "O 1.65 1.47 -2.92 0.01"]}, "spin_on_all_atoms_by_element": {"HSE06": {"N": 0.87, "O": 0.09, "Y": 0.04}, "DD-PBE0": {"N": 0.88, "O": 0.09, "Y": 0.04}, "r²SCAN": {"N": 0.85, "O": 0.12, "Y": 0.03}, "PBEsol": {"N": 0.79, "O": 0.17, "Y": 0.03}}, "isotopes": {"¹⁴N": {"I": "1", "γ/2π_MHz/T": 3.078, "Q_barn": 0.02044, "natural_abundance_percent": 99.632, "tests_on_radicals": {"with s-like spin": {"all_electron_a_in_HSE06_MHz": 127, "VASP's_error_percent": {"HSE06": 2, "r²SCAN": 13, "PBEsol": 5}}, "with pure p spin": {"all_electron_a_in_HSE06_MHz": 26.2, "VASP's_error_percent": {"HSE06": 6, "r²SCAN": 67, "PBEsol": 22}}, "VASP's_error_in_b_in_HSE06_percent": 3}}, "⁸⁹Y": {"I": "1/2", "γ/2π_MHz/T": -2.095, "natural_abundance_percent": 100.0, "tests_on_radicals": {"with pure d spin": "none", "with s-like spin": {"all_electron_a_in_HSE06_MHz": -782, "VASP's_error_percent": {"HSE06": 3, "r²SCAN": 4, "PBEsol": 3}}, "VASP's_error_in_b_in_HSE06_percent": 8}}, "¹⁷O": {"I": "5/2", "γ/2π_MHz/T": -5.774, "Q_barn": -0.0256, "natural_abundance_percent": 0.038, "tests_on_radicals": {"with s-like spin": {"all_electron_a_in_HSE06_MHz": -275, "VASP's_error_percent": {"HSE06": 3, "r²SCAN": 15, "PBEsol": 6}}, "with pure p spin": {"all_electron_a_in_HSE06_MHz": -58.8, "VASP's_error_percent": {"HSE06": 5, "r²SCAN": 69, "PBEsol": 19}}, "VASP's_error_in_b_in_HSE06_percent": 2}}}, "about_the_shells": "No symmetry was imposed on the runs. The approximate point group has those of the crystal's operations that keep the nearby atoms within 0.07 Å (0.2 Å in a flexible network, if its bonds match), and the main spins and their couplings within 15%, in HSE06 or on a mesh if one was run. Spins and tensors are averaged over it, since the supercell and its k-point often have less symmetry than the defect. Where they split like nuclei by more than that, the group found is too low. A shell is the nuclei of one element that lie about as far from the defect's middle and whose principal values match within about 5% of the largest, by symmetry or by chance. Its values are their mean, and its place, neighbours and axis are those of one of them. Only the defect's own atoms, those with the most spin and the most strongly coupled are given, and none that lies nearly as close to the defect's image in the next cell. The values are for one frozen structure, whose spin can be gathered on fewer atoms than ESR finds. A real centre that hops or tunnels between like distortions shows their average, and one on another of the host's sites may differ.", "approximate_point_group": "C1", "shells": [{"nucleus": "¹⁴N", "count": 1, "role": "the defect's own and the one with the most spin in HSE06", "place_Å": "0.89 0.96 0.07", "neighbours": "4 Y at 2.21 to 2.89 Å", "spin_on_each_atom": {"HSE06": 0.873, "DD-PBE0": 0.876, "r²SCAN": 0.853, "PBEsol": 0.791}, "spin_in_its_sphere_in_HSE06": {"s": 0.016, "p": 0.53}, "isotropic_a_MHz": {"HSE06": 14.7, "DD-PBE0": 14.9, "r²SCAN": 39.0, "PBEsol": 14.5}, "core's_part_of_a_in_HSE06_MHz": -37.7, "axial_b_MHz": {"HSE06": 36.0, "DD-PBE0": 36.1, "r²SCAN": 36.2, "PBEsol": 32.4}, "principal_values_in_HSE06_MHz": [86.8, -21.6, -21.0], "axis_of_b_in_HSE06": "-0.27 -0.13 0.95", "quadrupole_coupling_eQVzz/h_MHz": {"HSE06": 6.23, "DD-PBE0": 6.26, "r²SCAN": 5.96, "PBEsol": 5.54}, "η_in_HSE06": 0.09}, {"nucleus": "⁸⁹Y", "count": 1, "place_Å": "0.19 0.24 -1.90", "from_the_nearest_atom_with_the_most_spin_Å": 2.21, "neighbours": "4 O at 2.16 to 2.24 Å and 1 N at 2.21 Å", "spin_on_each_atom": {"HSE06": 0.027, "DD-PBE0": 0.026, "r²SCAN": 0.027, "PBEsol": 0.027}, "spin_in_its_sphere_in_HSE06": {"s": 0.004, "p": 0.034, "d": 0.029, "f": 0.009}, "isotropic_a_MHz": {"HSE06": -27.4, "DD-PBE0": -27.6, "r²SCAN": -31.1, "PBEsol": -23.9}, "axial_b_MHz": {"HSE06": -7.63, "DD-PBE0": -7.6, "r²SCAN": -8.62, "PBEsol": -8.58}, "principal_values_in_HSE06_MHz": [-42.7, -19.9, -19.7], "axis_of_b_in_HSE06": "0.58 0.54 0.61"}, {"nucleus": "¹⁷O", "count": 1, "place_Å": "1.52 1.77 2.78", "from_the_nearest_atom_with_the_most_spin_Å": 2.89, "neighbours": "4 Y at 2.24 to 2.34 Å", "spin_on_each_atom": {"HSE06": 0.031, "DD-PBE0": 0.03, "r²SCAN": 0.04, "PBEsol": 0.056}, "spin_in_its_sphere_in_HSE06": {"s": 0.001, "p": 0.027}, "isotropic_a_MHz": {"HSE06": -6.32, "DD-PBE0": -6.31, "r²SCAN": -8.98, "PBEsol": -5.13}, "core's_part_of_a_in_HSE06_MHz": 4.44, "axial_b_MHz": {"HSE06": -5.44, "DD-PBE0": -5.29, "r²SCAN": -6.99, "PBEsol": -8.81}, "principal_values_in_HSE06_MHz": [-17.2, -0.91, -0.85], "axis_of_b_in_HSE06": "0.32 0.44 0.84", "quadrupole_coupling_eQVzz/h_MHz": {"HSE06": 0.79, "DD-PBE0": 0.79, "r²SCAN": 0.94, "PBEsol": 1.01}, "η_in_HSE06": 0.38}, {"nucleus": "¹⁷O", "count": 1, "place_Å": "-1.36 -1.08 -2.76", "from_the_nearest_atom_with_the_most_spin_Å": 4.16, "neighbours": "4 Y at 2.22 to 2.42 Å", "spin_on_each_atom": {"HSE06": 0.013, "DD-PBE0": 0.012, "r²SCAN": 0.019, "PBEsol": 0.027}, "spin_in_its_sphere_in_HSE06": {"s": 0.001, "p": 0.011}, "isotropic_a_MHz": {"HSE06": -3.61, "DD-PBE0": -3.59, "r²SCAN": -4.79, "PBEsol": -3.19}, "core's_part_of_a_in_HSE06_MHz": 1.9, "axial_b_MHz": {"HSE06": -2.3, "DD-PBE0": -2.19, "r²SCAN": -3.14, "PBEsol": -4.2}, "principal_values_in_HSE06_MHz": [-8.21, -1.34, -1.27], "axis_of_b_in_HSE06": "0.77 0.64 -0.05", "quadrupole_coupling_eQVzz/h_MHz": {"HSE06": -1.29, "DD-PBE0": -1.31, "r²SCAN": -1.32, "PBEsol": -1.09}, "η_in_HSE06": 0.53}, {"nucleus": "¹⁷O", "count": 1, "place_Å": "-1.37 1.48 2.39", "from_the_nearest_atom_with_the_most_spin_Å": 3.28, "neighbours": "4 Y at 2.21 to 2.34 Å", "spin_on_each_atom": {"HSE06": 0.011, "DD-PBE0": 0.011, "r²SCAN": 0.013, "PBEsol": 0.017}, "spin_in_its_sphere_in_HSE06": {"p": 0.01}, "isotropic_a_MHz": {"HSE06": -2.22, "DD-PBE0": -2.24, "r²SCAN": -2.71, "PBEsol": -1.47}, "core's_part_of_a_in_HSE06_MHz": 1.56, "axial_b_MHz": {"HSE06": -2.02, "DD-PBE0": -1.98, "r²SCAN": -2.32, "PBEsol": -2.76}, "principal_values_in_HSE06_MHz": [-6.25, -0.25, -0.15], "axis_of_b_in_HSE06": "-0.53 0.47 0.70", "quadrupole_coupling_eQVzz/h_MHz": {"HSE06": -0.89, "DD-PBE0": -0.9, "r²SCAN": -0.95, "PBEsol": -0.91}, "η_in_HSE06": 0.43}, {"nucleus": "⁸⁹Y", "count": 1, "place_Å": "2.85 0.47 1.35", "from_the_nearest_atom_with_the_most_spin_Å": 2.39, "neighbours": "5 O at 2.22 to 2.34 Å and 1 N at 2.39 Å", "spin_on_each_atom": {"HSE06": -0.002, "DD-PBE0": -0.002, "r²SCAN": -0.003, "PBEsol": -0.002}, "spin_in_its_sphere_in_HSE06": {"s": -0.001, "p": -0.001, "d": -0.002, "f": 0.002}, "isotropic_a_MHz": {"HSE06": 4.91, "DD-PBE0": 4.88, "r²SCAN": 5.01, "PBEsol": 5.03}, "axial_b_MHz": {"HSE06": -0.65, "DD-PBE0": -0.66, "r²SCAN": -0.73, "PBEsol": -0.64}, "principal_values_in_HSE06_MHz": [5.64, 5.48, 3.6], "axis_of_b_in_HSE06": "0.97 -0.09 0.24"}, {"nucleus": "¹⁷O", "count": 1, "place_Å": "1.66 -1.13 2.40", "from_the_nearest_atom_with_the_most_spin_Å": 3.23, "neighbours": "4 Y at 2.24 to 2.34 Å", "spin_on_each_atom": {"HSE06": 0.009, "DD-PBE0": 0.009, "r²SCAN": 0.009, "PBEsol": 0.011}, "spin_in_its_sphere_in_HSE06": {"p": 0.008}, "isotropic_a_MHz": {"HSE06": -1.69, "DD-PBE0": -1.73, "r²SCAN": -1.92, "PBEsol": -0.94}, "core's_part_of_a_in_HSE06_MHz": 1.22, "axial_b_MHz": {"HSE06": -1.65, "DD-PBE0": -1.64, "r²SCAN": -1.81, "PBEsol": -1.98}, "principal_values_in_HSE06_MHz": [-5.0, -0.07, 0.0], "axis_of_b_in_HSE06": "0.51 -0.53 0.68", "quadrupole_coupling_eQVzz/h_MHz": {"HSE06": -0.61, "DD-PBE0": -0.62, "r²SCAN": -0.66, "PBEsol": -0.61}, "η_in_HSE06": 0.79}, {"nucleus": "¹⁷O", "count": 1, "place_Å": "1.65 1.47 -2.92", "from_the_nearest_atom_with_the_most_spin_Å": 3.13, "neighbours": "4 Y at 2.16 to 2.35 Å", "spin_on_each_atom": {"HSE06": 0.012, "DD-PBE0": 0.012, "r²SCAN": 0.012, "PBEsol": 0.015}, "spin_in_its_sphere_in_HSE06": {"p": 0.007}, "isotropic_a_MHz": {"HSE06": -1.46, "DD-PBE0": -1.5, "r²SCAN": -2.02, "PBEsol": -0.71}, "core's_part_of_a_in_HSE06_MHz": 1.2, "axial_b_MHz": {"HSE06": -1.73, "DD-PBE0": -1.73, "r²SCAN": -1.85, "PBEsol": -1.95}, "principal_values_in_HSE06_MHz": [-4.91, 0.36, 0.18], "axis_of_b_in_HSE06": "0.15 0.13 0.98", "quadrupole_coupling_eQVzz/h_MHz": {"HSE06": -1.03, "DD-PBE0": -1.04, "r²SCAN": -1.08, "PBEsol": -1.02}, "η_in_HSE06": 0.57}], "agreement_between_methods": {"about": "Each is against HSE06. The overlap is 1 − Σ|s − s′|/Σ(|s| + |s′|) over all atoms, and is 1 where their spins are the same. The counts and the mean are over the shells above that have a principal value of 5 MHz or more in HSE06, and the mean is of the changes' sizes, in the principal value whose axis lies nearest to that of HSE06's largest. DD-PBE0 has nearly HSE06's share of exact exchange in this host, so their agreement is little test.", "DD-PBE0": {"overlap_of_the_atoms'_spins": 1.0, "shells_with_the_same_sign_of_a": "6 of 6", "same_strongest_shell": true, "mean_change_in_the_largest_principal_value_percent": 1}, "r²SCAN": {"overlap_of_the_atoms'_spins": 0.97, "shells_with_the_same_sign_of_a": "6 of 6", "same_strongest_shell": true, "mean_change_in_the_largest_principal_value_percent": 22}, "PBEsol": {"overlap_of_the_atoms'_spins": 0.91, "shells_with_the_same_sign_of_a": "6 of 6", "same_strongest_shell": true, "mean_change_in_the_largest_principal_value_percent": 16}}, "host_crystal": {"space_group": "Ia-3", "primitive_cell_Å": ["5.3045 5.3045 5.3045", "5.3045 -5.3045 -5.3045", "-5.3045 5.3045 -5.3045"], "supercell_matrix": [[-1, 1, 0], [0, -1, 1], [1, 2, 1]], "nearest_image_Å": 15}, "run_times": ["a rough start in PBEsol or PBEsol+U, an HSE06 relaxation, and the couplings in HSE06 and then in the three other methods, in VASP (159 atoms): 5,776 s on 32 vCPUs (AMD EPYC)."]}